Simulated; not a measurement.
{"formula": "AgMnTe2", "space_group": "P2_1/m", "property": "magnetic moments under pressure", "method": {"name": "r²SCAN+rVV10, from cells of slightly less and more volume with the shape and atoms relaxed, at 0 K", "program": "dft", "known_error": "In our tests of r²SCAN on three strongly magnetic metals, the net moment's fall with pressure was within 12% of the measured one in two of them, but three times too small in YFe₂, and in 29 crystals whose d ln m/d ln V was 1 or more, another meta-GGA found no magnetic order in half, and typically differed by a factor of two in the rest."}, "notes": ["The values leave out spin–orbit coupling.", "The remaining notes are on the crystal's structure and ground state.", "r²SCAN+rVV10 can give a metal moments that are too large, or that the real one lacks, and can choose the wrong order."], "caution": "The crystal's structure or ground state is in some doubt; see the notes after the results.", "structure": {"cell": {"a": 7.028, "b": 4.182, "c": 7.347, "beta": 105.38}, "sites": [["Ag", "2e", 0.1364, 0.25, 0.0832], ["Mn", "2e", 0.2822, 0.25, 0.5044], ["Te", "2e", 0.5344, 0.25, 0.2653], ["Te", "2e", 0.9814, 0.25, 0.6966]], "relaxed_in": "r²SCAN+rVV10", "starting_structure": "a calculated one from the Alexandria database"}, "values": {"log_moment_slope_with_log_volume": 0.4, "hydrostatic_bulk_modulus_GPa": 37.9}, "ground_state": {"method": "r²SCAN+rVV10", "program": "dft", "energy_above_hull_meV_per_atom": 49, "magnetic_order": "ferromagnetic", "kind_of_order_is_decided_in_this_method": false}, "notes_on_the_results": {"notes": ["With 2% less and more volume (steps of 0.02 in ln V), and the shape and atoms relaxed, in the same magnetic order, the pressure changes by +0.79 and −0.72 GPa, which is a bulk modulus of 37.9 GPa. Each 1% of volume changes a by 0.42%, b by 0.34% and c by 0.40%, and the angles too.", "The integral of the spin density's size, which is 1.19 μB per atom, changes by −0.78% when squeezed and by +0.81% when stretched, so d ln m/d ln V is 0.40. The net moment doesn't change.", "The remaining notes are on the crystal's structure and ground state.", "The magnetic order is undecided, since the lowest states are too close to rank with confidence."]}, "run_times": {"this_property": ["r²SCAN+rVV10 relaxation in a fixed cell, 9 runs (8 atoms, 420 k-points, spin-polarised): from 25 s to 2.1 min (both of those: 4 steps) on 16 vCPUs, summing to 9.4 min."]}}